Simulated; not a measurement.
{"material": "amorphous SiO₂/largely crystalline HfO₂ with an oxide layer of 50% Ra and 50% Zr, at 10.9×10¹⁴ cations/cm²", "family": "thinner and thicker dipole layers between amorphous silica and largely crystalline hafnia", "design": {"dopant": "Ra", "codopant": "Zr", "share": 50, "cations": 12}, "added_cations_1e14_per_cm2": {"Ra": 5.44, "Zr": 5.44}, "method": "Learned potentials made this structure. NEP89 quenched the two films, and PET-MAD relaxed them, and then, with every mass set to 25 u, melted the middle of the stack at 5000 K, held it at 3200 K for 4.5 ps, cooled it to 1400 K in 9 ps and then to 100 K, and relaxed it. r²SCAN at 500 eV (PAW, Γ point, dipole correction) then relaxed it for up to 12 steps, towards 0.12 eV/Å. Atoms tagged 0 stayed where the potentials put them, and those tagged 2 moved as one body. The undoped stacks' and crystalline oxides' values were calculated beforehand in the DFT code, with the same PAW files. A threshold shift is the vacuum step of a blank, which is the same stack with a layer of HfO₂, less this stack's. The blank's layer has as many cations as this one. What HSE06 adds to the blank is taken from a blank with eight. No cell was tested for whether bonds still join the silica to the hafnia.", "check_against_measurements": "At this dose the method failed its check. With La, Al and Y, mean shifts from the blank were 0.37 V off, where predicting no shift gives 0.29, though the three came out in the measured order. From the stack with no layer, which wasn't the check's zero, they were 0.20 V off. The measured values were interpolated or scaled from other doses, and the other elements and quantities are unchecked at this one. No measured shift was compared for Ra. No measured shift was compared for Zr.", "limits": "There is no silicon channel, gate metal or fixed charge, and the layer was put at the interface by hand. The potentials have no explicit long-range electrostatics. PET-MAD's energies favour large dipoles more than r²SCAN's do, so it probably exaggerates differences between layers. The slab's free faces can set its gap. The melt's height is fixed by an assumed volume for each oxide, which the added thickness mostly repeats.", "note": "This is one small glass. Its step scatters from glass to glass by 0.6 to 1.2 V, depending on the layer, so only the mean of many is a prediction. A state's shares are as the DFT code divides it among the atoms, and another division would give other shares.", "zero_of_the_shifts": "The blank only adds HfO₂ to HfO₂, which should shift nothing, yet its vacuum step lies 0.41 ± 0.05 V from that of the stack with no layer, for an unknown cause. So the zero of these shifts is unsure by about that much, and those from the blank were mostly more negative than the measured ones.", "threshold_shift_of_all_cells_V": {"mean": -0.946, "standard_error": 0.072, "cells": 127, "mean_from_the_stack_with_no_layer": -0.534}, "r2SCAN": {"vacuum_step_hafnia_less_silica_eV": -1.222, "slab_gap_eV": 4.128, "highest_filled_state_shares": {"O": 0.93, "Si": 0.04, "Hf": 0.0, "Zr": 0.01, "Ra": 0.02}, "lowest_empty_state_shares": {"O": 0.45, "Si": 0.0, "Hf": 0.53, "Zr": 0.0, "Ra": 0.01}, "threshold_shift_V": -1.569, "largest_force_left_eV_per_angstrom": 0.077, "dopants": {"Ra": {"effective_coordination_number": 6.53, "oxygen_bond_angstrom": 2.832, "share_of_its_oxygens_on_Si": 0.34, "share_of_its_oxygens_on_Hf": 0.54}, "Zr": {"effective_coordination_number": 4.97, "oxygen_bond_angstrom": 2.053, "share_of_its_oxygens_on_Si": 0.21, "share_of_its_oxygens_on_Hf": 0.58}}, "Si_O_Si_bridges": 44, "oxygens_on_one_Si": 8, "O_O_bonds": 0}, "structure_from_the_learned_potentials": {"cell_angstrom": [10.5, 10.5, 31.0], "elements": "O O O O O O Si O O O O Si O Si O O O O O O Si Si O O O Si O O Si Si O O Si O O O Si Si O O O Si O Si O Si O O O O O Si Si Si O O Si Si O Si O Si O Si O O O Si O O O Si O Hf Hf O O Hf O Hf Hf O O Hf O O Hf O O O O O Hf Hf Hf O O O O O O Hf O Hf O O O Hf O Hf O Hf Hf Hf O O Hf O O O O O O Hf O O O O O O O O Hf O O O Hf Hf O O Hf Hf O O O Zr Ra O O O Zr O Ra O O O Ra O O Ra Ra O O O Ra Zr O O O O Zr O Zr Zr", "tags": "011100101001001010101011100101000010110010110100011001110010010011011101122211221122222221111111222122221222111221111121211112221121122121222111111111111111111111111111111111", "positions_angstrom": [[5.513, 0.102, 5.441], [9.478, 0.544, 9.534], [0.799, 6.419, 12.865], [6.508, 7.28, 10.161], [1.048, 9.253, 6.205], [4.401, 6.578, 8.33], [4.408, 3.35, 9.58], [0.268, 1.223, 5.4], [2.402, 5.429, 15.236], [9.171, 1.807, 7.386], [7.974, 6.078, 5.272], [3.772, 4.53, 15.135], [6.774, 4.021, 6.25], [9.333, 6.546, 8.014], [7.703, 1.122, 11.54], [2.059, 8.61, 8.519], [8.461, 9.012, 10.979], [5.366, 3.629, 8.332], [9.194, 6.793, 9.607], [2.837, 3.448, 8.892], [5.19, 7.673, 9.256], [8.251, 4.642, 6.051], [4.408, 4.443, 10.785], [8.222, 6.507, 11.931], [4.098, 3.996, 13.558], [6.03, 10.327, 8.456], [4.247, 4.987, 6.288], [6.282, 10.402, 10.01], [10.263, 1.562, 8.539], [2.42, 8.495, 10.076], [8.074, 7.434, 7.459], [4.642, 2.486, 6.033], [9.298, 1.867, 5.766], [9.106, 3.44, 5.329], [10.186, 0.41, 11.954], [2.879, 0.58, 5.94], [6.026, 1.001, 11.182], [1.768, 6.006, 11.66], [4.71, 0.629, 7.915], [7.489, 8.835, 5.345], [5.256, 0.477, 12.442], [4.408, 0.924, 6.325], [1.682, 7.136, 10.525], [1.365, 0.558, 11.799], [7.22, 0.104, 7.402], [4.447, 4.973, 12.299], [5.75, 8.758, 8.218], [9.016, 5.047, 7.44], [2.831, 7.26, 6.384], [1.793, 1.889, 10.908], [1.93, 9.757, 10.953], [1.318, 0.357, 6.321], [1.547, 7.996, 7.111], [1.6, 3.236, 10.012], [3.298, 6.126, 12.302], [1.492, 4.542, 10.992], [7.268, 7.373, 6.026], [4.265, 6.544, 6.708], [6.705, 0.161, 14.772], [5.257, 3.793, 6.719], [1.049, 0.831, 7.858], [7.423, 5.796, 13.148], [5.643, 7.14, 6.065], [7.098, 10.354, 5.79], [5.159, 2.141, 10.398], [4.056, 8.294, 10.277], [0.276, 7.023, 7.394], [8.912, 0.104, 10.973], [5.89, 5.636, 12.583], [0.215, 2.969, 9.214], [8.124, 0.929, 5.128], [8.094, 7.44, 10.617], [2.441, 9.856, 22.19], [0.515, 1.837, 25.441], [0.515, 7.092, 25.439], [5.768, 2.99, 25.863], [5.639, 8.322, 16.315], [7.451, 3.355, 21.451], [9.269, 8.241, 25.864], [9.266, 9.676, 24.335], [0.363, 2.962, 21.482], [9.853, 10.387, 19.482], [2.26, 8.239, 25.865], [7.515, 7.093, 25.444], [7.514, 0.587, 23.855], [4.014, 0.587, 23.853], [2.265, 4.426, 24.342], [5.766, 8.241, 25.872], [9.266, 5.799, 25.813], [9.232, 9.75, 22.178], [7.359, 5.174, 20.347], [1.309, 1.284, 20.84], [1.941, 7.627, 19.049], [0.2, 9.752, 16.656], [7.529, 0.26, 21.779], [8.712, 7.161, 21.72], [7.518, 3.314, 24.048], [4.015, 5.838, 23.857], [0.518, 5.83, 23.86], [5.01, 0.338, 17.628], [0.517, 3.304, 24.05], [4.014, 7.089, 25.444], [5.762, 0.549, 25.809], [2.264, 9.674, 24.334], [7.346, 2.898, 19.413], [0.515, 8.554, 24.041], [2.268, 5.797, 25.814], [5.767, 4.43, 24.338], [0.53, 8.085, 17.683], [3.235, 1.276, 21.593], [7.231, 0.016, 19.791], [5.765, 9.678, 24.34], [9.269, 4.428, 24.342], [6.985, 6.37, 21.917], [5.971, 4.539, 22.283], [9.987, 3.022, 19.45], [10.409, 6.162, 21.454], [4.364, 10.252, 20.34], [2.263, 2.986, 25.871], [9.878, 5.799, 19.489], [4.016, 3.312, 24.053], [2.853, 6.042, 18.094], [0.498, 7.9, 20.693], [4.202, 8.678, 21.527], [2.017, 0.274, 16.839], [9.264, 0.547, 25.808], [4.016, 8.561, 24.055], [0.514, 0.58, 23.856], [9.284, 4.399, 22.175], [3.797, 2.003, 19.63], [7.514, 5.84, 23.86], [1.201, 4.696, 20.983], [9.006, 1.406, 18.542], [9.266, 2.989, 25.868], [5.763, 5.799, 25.812], [6.07, 1.842, 21.422], [7.516, 1.843, 25.437], [0.487, 9.906, 21.09], [7.514, 8.561, 24.053], [2.264, 0.544, 25.806], [4.014, 1.839, 25.438], [8.521, 4.578, 18.721], [2.402, 2.94, 22.26], [7.238, 1.333, 17.521], [8.632, 9.468, 16.895], [5.861, 1.363, 19.218], [3.822, 1.052, 14.691], [5.637, 7.374, 20.987], [4.947, 5.517, 15.663], [7.425, 6.844, 14.388], [8.385, 5.586, 15.769], [3.009, 7.269, 20.803], [8.69, 1.826, 14.38], [10.049, 1.266, 16.892], [8.024, 4.466, 13.869], [3.523, 3.208, 15.999], [1.286, 3.883, 17.285], [3.037, 7.984, 15.08], [7.687, 6.039, 17.579], [3.881, 4.851, 20.498], [5.312, 8.493, 13.349], [1.854, 9.626, 19.573], [8.868, 1.898, 21.668], [1.885, 0.681, 13.266], [8.4, 8.065, 19.068], [1.16, 7.113, 14.687], [3.503, 8.535, 18.062], [0.337, 8.934, 14.909], [5.912, 9.627, 22.315], [10.244, 6.076, 15.693], [4.025, 7.156, 16.565], [8.892, 3.859, 16.842], [6.73, 10.021, 16.552], [3.159, 0.042, 18.41]]}, "structure_after_r2SCAN": {"cell_angstrom": [10.5, 10.5, 31.0], "elements": "O O O O O O Si O O O O Si O Si O O O O O O Si Si O O O Si O O Si Si O O Si O O O Si Si O O O Si O Si O Si O O O O O Si Si Si O O Si Si O Si O Si O Si O O O Si O O O Si O Hf Hf O O Hf O Hf Hf O O Hf O O Hf O O O O O Hf Hf Hf O O O O O O Hf O Hf O O O Hf O Hf O Hf Hf Hf O O Hf O O O O O O Hf O O O O O O O O Hf O O O Hf Hf O O Hf Hf O O O Zr Ra O O O Zr O Ra O O O Ra O O Ra Ra O O O Ra Zr O O O O Zr O Zr Zr", "tags": "011100101001001010101011100101000010110010110100011001110010010011011101122211221122222221111111222122221222111221111121211112221121122121222111111111111111111111111111111111", "positions_angstrom": [[5.513, 0.102, 5.441], [9.458, 0.565, 9.536], [0.822, 6.363, 12.856], [6.504, 7.265, 10.156], [1.048, 9.253, 6.205], [4.401, 6.578, 8.33], [4.411, 3.342, 9.584], [0.268, 1.223, 5.4], [2.436, 5.311, 15.146], [9.171, 1.807, 7.386], [7.974, 6.078, 5.272], [3.834, 4.461, 15.104], [6.774, 4.021, 6.25], [9.333, 6.546, 8.014], [7.677, 1.1, 11.567], [2.059, 8.61, 8.519], [8.443, 9.001, 10.953], [5.366, 3.629, 8.332], [9.192, 6.787, 9.599], [2.837, 3.448, 8.892], [5.186, 7.677, 9.264], [8.251, 4.642, 6.051], [4.459, 4.449, 10.767], [8.236, 6.484, 11.913], [4.165, 3.933, 13.524], [6.03, 10.327, 8.456], [4.247, 4.987, 6.288], [6.314, 10.416, 9.99], [10.263, 1.562, 8.539], [2.413, 8.481, 10.086], [8.074, 7.434, 7.459], [4.642, 2.486, 6.033], [9.298, 1.867, 5.766], [9.106, 3.44, 5.329], [10.149, 0.369, 11.952], [2.879, 0.58, 5.94], [6.008, 0.97, 11.189], [1.8, 5.968, 11.657], [4.71, 0.629, 7.915], [7.489, 8.835, 5.345], [5.202, 0.381, 12.388], [4.408, 0.924, 6.325], [1.716, 7.09, 10.507], [1.32, 0.54, 11.803], [7.22, 0.104, 7.402], [4.489, 4.949, 12.295], [5.75, 8.758, 8.218], [9.016, 5.047, 7.44], [2.831, 7.26, 6.384], [1.736, 1.829, 10.841], [1.891, 9.718, 10.98], [1.318, 0.357, 6.321], [1.547, 7.996, 7.111], [1.596, 3.21, 9.999], [3.33, 6.093, 12.294], [1.516, 4.498, 11.0], [7.268, 7.373, 6.026], [4.265, 6.544, 6.708], [6.75, 0.13, 14.754], [5.257, 3.793, 6.719], [1.049, 0.831, 7.858], [7.468, 5.754, 13.144], [5.643, 7.14, 6.065], [7.098, 10.354, 5.79], [5.154, 2.126, 10.398], [4.052, 8.31, 10.272], [0.276, 7.023, 7.394], [8.88, 0.099, 10.968], [5.924, 5.632, 12.588], [0.211, 2.986, 9.18], [8.124, 0.929, 5.128], [8.089, 7.426, 10.614], [2.565, 9.758, 22.196], [0.641, 1.711, 25.441], [0.642, 6.966, 25.439], [5.894, 2.864, 25.863], [5.752, 8.262, 16.286], [7.559, 3.246, 21.454], [9.395, 8.116, 25.864], [9.392, 9.551, 24.336], [0.473, 2.898, 21.434], [9.984, 10.342, 19.478], [2.386, 8.113, 25.866], [7.641, 6.967, 25.444], [7.641, 0.462, 23.855], [4.14, 0.462, 23.853], [2.391, 4.3, 24.343], [5.892, 8.115, 25.872], [9.392, 5.673, 25.813], [9.351, 9.643, 22.177], [7.468, 5.074, 20.352], [1.416, 1.198, 20.878], [2.061, 7.578, 19.006], [0.29, 9.7, 16.602], [7.654, 0.152, 21.767], [8.801, 7.056, 21.706], [7.645, 3.188, 24.048], [4.141, 5.713, 23.858], [0.644, 5.704, 23.86], [5.1, 0.287, 17.603], [0.643, 3.179, 24.05], [4.141, 6.964, 25.444], [5.888, 0.424, 25.81], [2.39, 9.549, 24.334], [7.472, 2.801, 19.418], [0.641, 8.428, 24.041], [2.394, 5.671, 25.814], [5.893, 4.304, 24.338], [0.642, 8.076, 17.662], [3.34, 1.21, 21.567], [7.341, -0.096, 19.789], [5.891, 9.552, 24.34], [9.395, 4.302, 24.342], [7.078, 6.261, 21.91], [6.082, 4.422, 22.288], [10.1, 2.938, 19.431], [10.493, 6.069, 21.37], [4.502, 10.181, 20.327], [2.389, 2.861, 25.871], [9.969, 5.704, 19.438], [4.142, 3.187, 24.053], [2.963, 6.01, 18.039], [0.601, 7.813, 20.652], [4.307, 8.603, 21.495], [2.11, 0.212, 16.828], [9.39, 0.421, 25.808], [4.142, 8.435, 24.055], [0.641, 0.454, 23.856], [9.408, 4.296, 22.17], [3.905, 1.93, 19.64], [7.64, 5.714, 23.86], [1.322, 4.62, 20.952], [9.125, 1.329, 18.501], [9.392, 2.863, 25.868], [5.89, 5.673, 25.812], [6.202, 1.729, 21.428], [7.642, 1.718, 25.437], [0.602, 9.813, 21.068], [7.64, 8.435, 24.053], [2.39, 0.419, 25.806], [4.14, 1.714, 25.439], [8.592, 4.49, 18.696], [2.536, 2.879, 22.253], [7.333, 1.263, 17.528], [8.738, 9.476, 16.847], [5.979, 1.255, 19.216], [3.841, 0.978, 14.696], [5.723, 7.254, 20.993], [5.006, 5.469, 15.602], [7.497, 6.802, 14.378], [8.42, 5.512, 15.764], [3.118, 7.216, 20.753], [8.838, 1.778, 14.368], [10.17, 1.235, 16.86], [8.072, 4.419, 13.836], [3.626, 3.165, 16.01], [1.315, 3.842, 17.193], [3.105, 7.897, 15.08], [7.726, 5.933, 17.582], [4.011, 4.788, 20.435], [5.425, 8.419, 13.377], [1.994, 9.568, 19.592], [8.979, 1.802, 21.682], [1.808, 0.77, 13.265], [8.527, 8.004, 19.054], [1.223, 7.022, 14.694], [3.611, 8.498, 18.034], [0.428, 8.855, 14.869], [6.044, 9.503, 22.315], [10.282, 6.029, 15.715], [4.142, 7.108, 16.553], [8.952, 3.782, 16.807], [6.815, 9.98, 16.518], [3.257, -0.008, 18.381]]}, "run_times": ["melt and quench of 2 cells with the learned potential PET-MAD, 64 runs (174 atoms): 2,303 to 6,166 s each on 4 vCPUs (AMD EPYC, Intel Xeon).", "r²SCAN relaxation, 127 runs (174 atoms): 258 to 2,136 s each on 16 vCPUs (AMD EPYC, Intel Xeon).", "HSE06 single point, 4 runs (174 atoms): 678 to 1,135 s each on 16 vCPUs (AMD EPYC)."]}